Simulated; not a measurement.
{"formula": "InV3O8", "space_group": "P1", "property": "orbital make-up of the electronic states", "method": {"name": "r²SCAN+U (U = 1 eV on V), with Löwdin's projections of the states", "program": "our DFT code", "known_error": "In our tests on eleven compounds of Cr to Ni, VASP's U, which acts on other orbitals than our DFT code's, gave the d states 1 to 9 points more of the valence edge, in one made the lowest empty state another band's, and moved the d states' centre up by up to 0.4 eV and the anion's p down by up to 0.6 in the five where those were compared, while another choice of orbitals often changes a share by 10 to 60% of itself."}, "notes": ["Our DFT code projects the states on free atoms' orbitals, made orthogonal by Löwdin's method, and our own script averages over energy, so counts and shares are approximate.", "A shell's centre is the mean energy of the middle 80% of its filled states, over all its element's atoms, and its marks are the means around their 10% and 90% points. Its count includes its share of the bonds, so a formally empty shell has one too.", "What a shell has below the lowest energy that is counted, as in the 2s bands of N, O and F, is left out, so its count can be short.", "Energies are from the valence-band top, and states are counted down to −12 eV, or −17 for In 5s. A shell may have gaps between its marks, so its centre is a mean and needn't be a level. Weight in a distant band can pull a mark far out, and the centre too.", "The U lowers the filled states of the shell that it acts on and raises the empty ones, so these figures depend on its size.", "The shares of the highest filled and the lowest empty state are means over any states that are degenerate with them. Those within 0.3 eV can differ, since a flatter band nearby can outweigh that state.", "The rest of the states lies in shells that aren't named, such as most elements' outer s, or in no orbital, as between the atoms. Most metals' empty p shells aren't projected on, so their neighbours' counts and shares take in part of that weight.", "These states are calculated without spin–orbit coupling, which would split In 5p.", "The remaining notes are on the crystal's structure and ground state.", "r²SCAN+U can choose the wrong magnetic order, or give one to a crystal that really has none.", "A U can give moments to a compound with one d electron that really has none, as it does the metal SrVO₃, and VO₂, whose ions really pair."], "caution": "The crystal's structure or ground state is in some doubt; see the notes after the results.", "structure": {"cell": {"a": 3.83, "b": 6.372, "c": 6.669, "alpha": 73.95, "beta": 89.73, "gamma": 72.76}, "sites": [["In", "1a", 0, 0, 0], ["V", "1a", 0.6109, 0.7723, 0.4014], ["V", "1a", 0.6499, 0.596, 0.9682], ["V", "1a", 0.9169, 0.167, 0.4214], ["O", "1a", 0.0674, 0.8628, 0.3628], ["O", "1a", 0.1934, 0.6276, 0.997], ["O", "1a", 0.4476, 0.1055, 0.3828], ["O", "1a", 0.565, 0.8722, 0.0656], ["O", "1a", 0.6637, 0.6689, 0.7095], ["O", "1a", 0.7458, 0.5009, 0.3748], ["O", "1a", 0.8506, 0.304, 0.0768], ["O", "1a", 0.9428, 0.1143, 0.6791]], "relaxed_in": "r²SCAN+U (U = 1 eV on V)", "starting_structure": "a calculated one from the Alexandria database"}, "values": {"filled_shells": {"In 5s": {"electrons_per_atom": 0.5, "centre_eV": -6.97, "lower_mark_eV": -7.9, "upper_mark_eV": -3.8}, "In 5p": {"electrons_per_atom": 0.6, "centre_eV": -5.37, "lower_mark_eV": -6.5, "upper_mark_eV": -3.1}, "V 3d": {"electrons_per_atom": 2.9, "centre_eV": -4.14, "lower_mark_eV": -6.2, "upper_mark_eV": -0.4}, "O 2p": {"electrons_per_atom": 4.8, "centre_eV": -4.05, "lower_mark_eV": -6.1, "upper_mark_eV": -2.1}}, "shares_within_0.3_eV_of_the_valence_band_top_percent": {"V 3d": 78, "O 2p": 20, "the rest": 2}, "shares_within_0.3_eV_of_the_conduction_band_bottom_percent": {"V 3d": 75, "O 2p": 20, "In 5s": 2, "In 5p": 1, "the rest": 3}, "shares_of_the_highest_filled_state_percent": {"V 3d": 74, "O 2p": 24, "the rest": 2}, "shares_of_the_lowest_empty_state_percent": {"V 3d": 79, "O 2p": 18, "In 5s": 1, "the rest": 2}, "other_spins_edge_below_the_valence_band_top_eV": 1.59, "other_spins_edge_above_the_conduction_band_bottom_eV": 0.21, "top_and_bottom_have_opposite_spins": false}, "ground_state": {"method": "r²SCAN+U", "program": "our DFT code", "energy_above_hull_meV_per_atom": 88, "magnetic_order": "ferromagnetic", "kind_of_order_is_decided_in_this_method": false}, "notes_on_the_results": {"notes": ["The remaining notes are on the crystal's structure and ground state.", "The crystal's relaxation began in space group Cm with 12 atoms in the primitive cell, and didn't keep that symmetry.", "The electrons with a U may settle in several states, and this is the lowest that a search found in this cell."]}, "run_times": {"this_property": ["Our DFT code, r²SCAN+U single point with density of states (24 atoms, 80 k-points, 810-point k-mesh for the density of states, spin-polarised): 6.3 min on 16 vCPUs (AMD EPYC)."]}}